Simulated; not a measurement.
{"material": "amorphous LuTbO₃ on GaN", "family": "amorphous insulators on GaN and silicon carbide", "design": {"channel": "GaN", "host": "Tb", "guest": "Lu", "share": 0.5, "nitrogen": 0}, "what": "one periodic stack of amorphous LuTbO₃ and GaN(0001), with two interfaces", "formula": "Ga120Lu21Tb21H18N120O72", "method": "Quenched from the melt with the learned potential PET-MAD, and partly relaxed in r²SCAN (our DFT code) with the channel's inner planes held. The barriers use this stack's line-up, HSE06 edges for the channel, and dielectric-dependent PBE0 edges for the vibrating glass. The channel is two mirrored halves, whose backs are capped with hydrogen and face each other across a gap.", "check_against_measurements": {"summary": "Barriers for holes were compared with 18 photoemission values from three groups, mostly of simple oxides on GaN. A change of insulator within one group's values was 0.63 eV off, against 1.03 eV for predicting no change, but among the metal oxides alone it was hardly better than predicting no change. Barriers for electrons failed the same check (1.6 eV off, no better than no change), and oxynitrides, the interface's own dipole and the other properties are unchecked.", "properties": {"barrier for holes": {"bar": "missed, with an error in a change of 0.63 eV, where 0.5 was allowed and predicting no change gives 1.03", "least_change_taken_as_resolved": "0.65 eV"}}, "failed": {"barrier for electrons": "an error in a change of 1.63 eV, against a bar of 0.50 and 1.60 for predicting no change"}}, "known_limit": "Against 12 measured cases on GaN and SiC, ten of this method's conduction edges were within about 0.8 eV, as often high as low. MgO's was about 3 eV too low, and that of an oxide of Al and Ti 1.5 eV too high. So a change in the barrier for electrons between insulators was no better than predicting none. Where our DFT code holds a lanthanide's 4f shell in the core, it uses pslibrary's PAW files with an added f projector. That projector was set by agreement with VASP, so a repeat in VASP isn't wholly independent.", "caveats": ["The learned potential treated Tb as Y. DFT has Tb with its 4f shell in the core, so the edges leave out any 4f levels.", "By our own rule, a cell is partly crystallised if its cations' strongest Bragg peak is over half a perfect crystal's. Glassy ones have 0.15 to 0.4 of it, and some lie between.", "The hybrid's gaps of these glasses can miss those of real films by about 2 eV either way. Silica's is 9.9 eV against a measured 8.9 (Afanas'ev and Stesmans, 2000), and MgO's barriers on GaN are 2.3 eV for holes and 0.1 for electrons, against a measured 1.2 and 2.8 (Supardan and colleagues, 2019)."], "quench_ps": 13.8, "partly_crystallised": false, "strongest_bragg_peak_of_the_cations": 0.406, "barriers_ev": {"electrons": 1.746, "holes": 0.639}, "r2scan_gap_at_one_k_point_ev": 2.201, "largest_force_left_ev_angstrom": 0.384, "structure_from_learned_potential": {"lattice_angstrom": [[9.567, 5.524, 0.0], [-9.567, 5.524, 0.0], [0.0, 0.0, 46.034]], "sites_fractional": [["Ga", 0.0028, 0.5072, 0.6101], ["Ga", 0.1696, 0.8339, 0.6103], ["Ga", 0.0038, 0.999, 0.6096], ["Ga", 0.1668, 0.3318, 0.6002], ["Ga", 0.3326, 0.6628, 0.6109], ["Ga", 0.3415, 0.1684, 0.6095], ["Ga", 0.4976, 0.4943, 0.6101], ["Ga", 0.6696, 0.8347, 0.6084], ["Ga", 0.5026, 0.0001, 0.6106], ["Ga", 0.673, 0.3356, 0.6103], ["Ga", 0.8367, 0.6668, 0.607], ["Ga", 0.8357, 0.163, 0.6099], ["N", 0.1704, 0.6684, 0.5957], ["N", 0.3363, 0.9994, 0.5957], ["N", 0.1722, 0.167, 0.5949], ["N", 0.3349, 0.4992, 0.5951], ["N", 0.4991, 0.8308, 0.5963], ["N", 0.5057, 0.3348, 0.5956], ["N", 0.6639, 0.6634, 0.5957], ["N", 0.8388, 0.0007, 0.5951], ["N", 0.6705, 0.1658, 0.5962], ["N", 0.8353, 0.4994, 0.5945], ["N", 0.0049, 0.8352, 0.5951], ["N", 1.0, 0.3349, 0.5961], ["Ga", 0.1673, 0.6673, 0.5534], ["Ga", 0.3338, 0.9993, 0.5534], ["Ga", 0.1675, 0.1643, 0.552], ["Ga", 0.3362, 0.5027, 0.552], ["Ga", 0.4997, 0.8334, 0.5536], ["Ga", 0.5012, 0.3337, 0.5532], ["Ga", 0.6662, 0.6662, 0.5531], ["Ga", 0.8341, 0.0001, 0.5529], ["Ga", 0.6665, 0.1663, 0.5535], ["Ga", 0.833, 0.4994, 0.5527], ["Ga", 0.0012, 0.8336, 0.5529], ["Ga", 0.9974, 0.3337, 0.5523], ["N", 0.0, 0.5, 0.5392], ["N", 0.1667, 0.8333, 0.5392], ["N", 0.0, 0.0, 0.5392], ["N", 0.1667, 0.3333, 0.5392], ["N", 0.3333, 0.6667, 0.5392], ["N", 0.3333, 0.1667, 0.5392], ["N", 0.5, 0.5, 0.5392], ["N", 0.6667, 0.8333, 0.5392], ["N", 0.5, 0.0, 0.5392], ["N", 0.6667, 0.3333, 0.5392], ["N", 0.8333, 0.6667, 0.5392], ["N", 0.8333, 0.1667, 0.5392], ["Ga", 0.0, 0.5, 0.4967], ["Ga", 0.1667, 0.8333, 0.4967], ["Ga", 0.0, 0.0, 0.4967], ["Ga", 0.1667, 0.3333, 0.4967], ["Ga", 0.3333, 0.6667, 0.4967], ["Ga", 0.3333, 0.1667, 0.4967], ["Ga", 0.5, 0.5, 0.4967], ["Ga", 0.6667, 0.8333, 0.4967], ["Ga", 0.5, 0.0, 0.4967], ["Ga", 0.6667, 0.3333, 0.4967], ["Ga", 0.8333, 0.6667, 0.4967], ["Ga", 0.8333, 0.1667, 0.4967], ["N", 0.1667, 0.6667, 0.4828], ["N", 0.3333, 1.0, 0.4828], ["N", 0.1667, 0.1667, 0.4828], ["N", 0.3333, 0.5, 0.4828], ["N", 0.5, 0.8333, 0.4828], ["N", 0.5, 0.3333, 0.4828], ["N", 0.6667, 0.6667, 0.4828], ["N", 0.8333, 1.0, 0.4828], ["N", 0.6667, 0.1667, 0.4828], ["N", 0.8333, 0.5, 0.4828], ["N", 0.0, 0.8333, 0.4828], ["N", 1.0, 0.3333, 0.4828], ["Ga", 0.1667, 0.6667, 0.4402], ["Ga", 0.3333, 1.0, 0.4402], ["Ga", 0.1667, 0.1667, 0.4402], ["Ga", 0.3333, 0.5, 0.4402], ["Ga", 0.5, 0.8333, 0.4402], ["Ga", 0.5, 0.3333, 0.4402], ["Ga", 0.6667, 0.6667, 0.4402], ["Ga", 0.8333, 1.0, 0.4402], ["Ga", 0.6667, 0.1667, 0.4402], ["Ga", 0.8333, 0.5, 0.4402], ["Ga", 0.0, 0.8333, 0.4402], ["Ga", 1.0, 0.3333, 0.4402], ["N", 0.0, 0.5, 0.4263], ["N", 0.1667, 0.8333, 0.4263], ["N", 0.0, 0.0, 0.4263], ["N", 0.1667, 0.3333, 0.4263], ["N", 0.3333, 0.6667, 0.4263], ["N", 0.3333, 0.1667, 0.4263], ["N", 0.5, 0.5, 0.4263], ["N", 0.6667, 0.8333, 0.4263], ["N", 0.5, 0.0, 0.4263], ["N", 0.6667, 0.3333, 0.4263], ["N", 0.8333, 0.6667, 0.4263], ["N", 0.8333, 0.1667, 0.4263], ["Ga", 0.0, 0.5, 0.3838], ["Ga", 0.1667, 0.8333, 0.3838], ["Ga", 0.0, 0.0, 0.3838], ["Ga", 0.1667, 0.3333, 0.3838], ["Ga", 0.3333, 0.6667, 0.3838], ["Ga", 0.3333, 0.1667, 0.3838], ["Ga", 0.5, 0.5, 0.3838], ["Ga", 0.6667, 0.8333, 0.3838], ["Ga", 0.5, 0.0, 0.3838], ["Ga", 0.6667, 0.3333, 0.3838], ["Ga", 0.8333, 0.6667, 0.3838], ["Ga", 0.8333, 0.1667, 0.3838], ["N", 0.1667, 0.6667, 0.3699], ["N", 0.3333, 1.0, 0.3699], ["N", 0.1667, 0.1667, 0.3699], ["N", 0.3333, 0.5, 0.3699], ["N", 0.5, 0.8333, 0.3699], ["N", 0.5, 0.3333, 0.3699], ["N", 0.6667, 0.6667, 0.3699], ["N", 0.8333, 1.0, 0.3699], ["N", 0.6667, 0.1667, 0.3699], ["N", 0.8333, 0.5, 0.3699], ["N", 0.0, 0.8333, 0.3699], ["N", 1.0, 0.3333, 0.3699], ["H", 0.3333, 1.0, 0.3478], ["H", 0.1667, 0.1667, 0.3478], ["H", 0.3333, 0.5, 0.3478], ["H", 0.5, 0.8333, 0.3478], ["H", 0.6667, 0.6667, 0.3478], ["H", 0.6667, 0.1667, 0.3478], ["H", 0.8333, 0.5, 0.3478], ["H", 0.0, 0.8333, 0.3478], ["H", 1.0, 0.3333, 0.3478], ["Ga", 0.0006, 0.5063, 0.9968], ["Ga", 0.1688, 0.8368, 0.996], ["Ga", 0.0005, 0.0036, 0.0074], ["Ga", 0.1678, 0.3417, 0.9993], ["Ga", 0.3363, 0.6719, 0.9996], ["Ga", 0.3314, 0.1676, 0.9999], ["Ga", 0.4993, 0.5021, 0.0006], ["Ga", 0.6662, 0.838, 0.0026], ["Ga", 0.4977, 0.001, 0.0015], ["Ga", 0.6665, 0.3352, 0.0074], ["Ga", 0.831, 0.673, 0.0005], ["Ga", 0.8383, 0.174, 0.9976], ["N", 0.1647, 0.6704, 0.0124], ["N", 0.3293, 0.0007, 0.0138], ["N", 0.1669, 0.173, 0.0141], ["N", 0.3337, 0.5031, 0.0144], ["N", 0.5003, 0.8379, 0.0157], ["N", 0.4983, 0.3332, 0.0147], ["N", 0.6652, 0.669, 0.0151], ["N", 0.8362, 0.0087, 0.0148], ["N", 0.6705, 0.1695, 0.0141], ["N", 0.8341, 0.5051, 0.0133], ["N", 0.0031, 0.8367, 0.0138], ["N", 1.0, 0.3406, 0.0128], ["Ga", 0.1666, 0.6673, 0.0552], ["Ga", 0.3319, 0.9991, 0.056], ["Ga", 0.1684, 0.1695, 0.0571], ["Ga", 0.3333, 0.5009, 0.0563], ["Ga", 0.4991, 0.833, 0.0571], ["Ga", 0.4984, 0.3334, 0.0574], ["Ga", 0.6662, 0.6665, 0.0569], ["Ga", 0.8324, 0.0014, 0.0574], ["Ga", 0.6674, 0.1652, 0.057], ["Ga", 0.836, 0.5021, 0.0568], ["Ga", 0.0015, 0.8325, 0.0568], ["Ga", 0.0, 0.3346, 0.0555], ["N", 0.0, 0.5, 0.0703], ["N", 0.1667, 0.8333, 0.0703], ["N", 0.0, 0.0, 0.0703], ["N", 0.1667, 0.3333, 0.0703], ["N", 0.3333, 0.6667, 0.0703], ["N", 0.3333, 0.1667, 0.0703], ["N", 0.5, 0.5, 0.0703], ["N", 0.6667, 0.8333, 0.0703], ["N", 0.5, 0.0, 0.0703], ["N", 0.6667, 0.3333, 0.0703], ["N", 0.8333, 0.6667, 0.0703], ["N", 0.8333, 0.1667, 0.0703], ["Ga", 0.0, 0.5, 0.1128], ["Ga", 0.1667, 0.8333, 0.1128], ["Ga", 0.0, 0.0, 0.1128], ["Ga", 0.1667, 0.3333, 0.1128], ["Ga", 0.3333, 0.6667, 0.1128], ["Ga", 0.3333, 0.1667, 0.1128], ["Ga", 0.5, 0.5, 0.1128], ["Ga", 0.6667, 0.8333, 0.1128], ["Ga", 0.5, 0.0, 0.1128], ["Ga", 0.6667, 0.3333, 0.1128], ["Ga", 0.8333, 0.6667, 0.1128], ["Ga", 0.8333, 0.1667, 0.1128], ["N", 0.1667, 0.6667, 0.1267], ["N", 0.3333, 1.0, 0.1267], ["N", 0.1667, 0.1667, 0.1267], ["N", 0.3333, 0.5, 0.1267], ["N", 0.5, 0.8333, 0.1267], ["N", 0.5, 0.3333, 0.1267], ["N", 0.6667, 0.6667, 0.1267], ["N", 0.8333, 1.0, 0.1267], ["N", 0.6667, 0.1667, 0.1267], ["N", 0.8333, 0.5, 0.1267], ["N", 0.0, 0.8333, 0.1267], ["N", 1.0, 0.3333, 0.1267], ["Ga", 0.1667, 0.6667, 0.1693], ["Ga", 0.3333, 1.0, 0.1693], ["Ga", 0.1667, 0.1667, 0.1693], ["Ga", 0.3333, 0.5, 0.1693], ["Ga", 0.5, 0.8333, 0.1693], ["Ga", 0.5, 0.3333, 0.1693], ["Ga", 0.6667, 0.6667, 0.1693], ["Ga", 0.8333, 1.0, 0.1693], ["Ga", 0.6667, 0.1667, 0.1693], ["Ga", 0.8333, 0.5, 0.1693], ["Ga", 0.0, 0.8333, 0.1693], ["Ga", 1.0, 0.3333, 0.1693], ["N", 0.0, 0.5, 0.1832], ["N", 0.1667, 0.8333, 0.1832], ["N", 0.0, 0.0, 0.1832], ["N", 0.1667, 0.3333, 0.1832], ["N", 0.3333, 0.6667, 0.1832], ["N", 0.3333, 0.1667, 0.1832], ["N", 0.5, 0.5, 0.1832], ["N", 0.6667, 0.8333, 0.1832], ["N", 0.5, 0.0, 0.1832], ["N", 0.6667, 0.3333, 0.1832], ["N", 0.8333, 0.6667, 0.1832], ["N", 0.8333, 0.1667, 0.1832], ["Ga", 0.0, 0.5, 0.2257], ["Ga", 0.1667, 0.8333, 0.2257], ["Ga", 0.0, 0.0, 0.2257], ["Ga", 0.1667, 0.3333, 0.2257], ["Ga", 0.3333, 0.6667, 0.2257], ["Ga", 0.3333, 0.1667, 0.2257], ["Ga", 0.5, 0.5, 0.2257], ["Ga", 0.6667, 0.8333, 0.2257], ["Ga", 0.5, 0.0, 0.2257], ["Ga", 0.6667, 0.3333, 0.2257], ["Ga", 0.8333, 0.6667, 0.2257], ["Ga", 0.8333, 0.1667, 0.2257], ["N", 0.1667, 0.6667, 0.2396], ["N", 0.3333, 1.0, 0.2396], ["N", 0.1667, 0.1667, 0.2396], ["N", 0.3333, 0.5, 0.2396], ["N", 0.5, 0.8333, 0.2396], ["N", 0.5, 0.3333, 0.2396], ["N", 0.6667, 0.6667, 0.2396], ["N", 0.8333, 1.0, 0.2396], ["N", 0.6667, 0.1667, 0.2396], ["N", 0.8333, 0.5, 0.2396], ["N", 0.0, 0.8333, 0.2396], ["N", 1.0, 0.3333, 0.2396], ["H", 0.3333, 1.0, 0.2617], ["H", 0.1667, 0.1667, 0.2617], ["H", 0.3333, 0.5, 0.2617], ["H", 0.5, 0.8333, 0.2617], ["H", 0.6667, 0.6667, 0.2617], ["H", 0.6667, 0.1667, 0.2617], ["H", 0.8333, 0.5, 0.2617], ["H", 0.0, 0.8333, 0.2617], ["H", 1.0, 0.3333, 0.2617], ["O", 0.3145, 0.6326, 0.6505], ["O", 0.8789, 0.7588, 0.8196], ["O", 0.8796, 0.9528, 0.8627], ["O", 0.8373, 0.6743, 0.6464], ["O", 0.0498, 0.8768, 0.7055], ["Lu", 0.5162, 0.0771, 0.7407], ["O", 0.6479, 0.9902, 0.7553], ["Tb", 0.2964, 0.4587, 0.6792], ["O", 0.9838, 0.5089, 0.9561], ["O", 0.7042, 0.083, 0.8515], ["O", 0.1744, 0.836, 0.6509], ["O", 0.3638, 0.171, 0.6486], ["O", 0.376, 0.5734, 0.8102], ["Tb", 0.5637, 0.4692, 0.8812], ["O", 0.0649, 0.3546, 0.6892], ["O", 0.1668, 0.3044, 0.7705], ["Tb", 0.9433, 0.98, 0.8096], ["Tb", 0.8697, 0.1164, 0.7495], ["Tb", 0.9754, 0.6793, 0.9314], ["O", 0.218, 0.2176, 0.6977], ["O", 0.6881, 0.8437, 0.648], ["O", 0.6775, 0.1618, 0.7012], ["O", 0.5227, 0.0249, 0.9061], ["Tb", 0.857, 0.8221, 0.7326], ["O", 0.0895, 0.3375, 0.8393], ["Tb", 0.7383, 0.4815, 0.7365], ["O", 0.0097, 0.6868, 0.8795], ["Tb", 0.2651, 0.1602, 0.8707], ["Lu", 0.8579, 0.7519, 0.8659], ["O", 0.7194, 0.5173, 0.7847], ["Lu", 0.4871, 0.7442, 0.7389], ["O", 0.3696, 0.3854, 0.854], ["O", 0.5093, 0.9976, 0.6509], ["O", 0.8462, 0.003, 0.7062], ["O", 0.3065, 0.0653, 0.7559], ["O", 0.8335, 0.6914, 0.9614], ["Tb", 0.3196, 0.2616, 0.7436], ["Lu", 0.6662, 0.661, 0.6661], ["O", 0.374, 0.8398, 0.7569], ["O", 0.3265, 0.5359, 0.722], ["O", 0.3633, 0.0006, 0.7012], ["Tb", 0.9789, 0.6728, 0.68], ["O", 0.1323, 0.2287, 0.8986], ["Lu", 0.0922, 0.4931, 0.7282], ["Tb", 0.9498, 0.1731, 0.8692], ["O", 0.4196, 0.9121, 0.8225], ["O", 0.5035, 0.0185, 0.9625], ["O", 0.8739, 0.4275, 0.8169], ["O", 0.5685, 0.1586, 0.7854], ["Tb", 0.0151, 0.37, 0.7949], ["O", 0.175, 0.1066, 0.8244], ["O", 0.8734, 0.1372, 0.7991], ["Lu", 0.3354, 0.8091, 0.6755], ["Tb", 0.6192, 0.852, 0.8618], ["Lu", 0.2778, 0.3326, 0.8101], ["O", 0.4587, 0.1696, 0.8439], ["O", 0.6859, 0.8585, 0.964], ["Tb", 0.2481, 0.8209, 0.8585], ["O", 0.4322, 0.3145, 0.7894], ["O", 0.6424, 0.7053, 0.7554], ["O", 0.9168, 0.3275, 0.7515], ["Lu", 0.651, 0.6811, 0.9385], ["O", 0.1671, 0.3489, 0.9596], ["O", 0.3547, 0.6898, 0.9614], ["O", 0.6881, 0.331, 0.65], ["O", 0.8971, 0.482, 0.7076], ["O", 0.8658, 0.2861, 0.8941], ["O", 0.5314, 0.2979, 0.7225], ["O", 0.1511, 0.5204, 0.8982], ["O", 0.1718, 0.8388, 0.7989], ["Lu", 0.6742, 0.9896, 0.6768], ["O", 0.0443, 0.029, 0.6483], ["Lu", 0.0153, 0.3573, 0.9319], ["Tb", 0.3685, 0.6821, 0.9173], ["O", 0.7123, 0.4065, 0.8624], ["Lu", 0.2738, 0.5189, 0.8583], ["Lu", 0.6456, 0.0269, 0.8038], ["O", 0.4804, 0.4904, 0.6508], ["Tb", 0.1763, 0.8411, 0.7422], ["O", 0.7637, 0.6384, 0.9061], ["Lu", 0.6574, 0.0044, 0.9382], ["Lu", 0.6142, 0.1828, 0.8753], ["Tb", 0.9506, 0.4784, 0.8634], ["Lu", 0.5241, 0.1996, 0.6783], ["O", 0.4387, 0.5353, 0.9091], ["O", 0.2329, 0.9624, 0.8898], ["O", 0.1614, 0.8431, 0.9555], ["Tb", 0.6358, 0.3405, 0.8133], ["O", 0.6143, 0.8263, 0.9099], ["O", 0.3882, 0.7411, 0.8703], ["O", 0.5136, 0.8131, 0.6971], ["O", 0.1509, 0.6136, 0.8357], ["O", 0.9917, 0.5184, 0.6491], ["Tb", 0.9597, 0.6442, 0.7957], ["Lu", 0.0083, 0.1425, 0.6797], ["Lu", 0.201, 0.0205, 0.6756], ["O", 0.8418, 0.1803, 0.9574], ["O", 0.3195, 0.1721, 0.9607], ["Lu", 0.8622, 0.3392, 0.6739], ["O", 0.6761, 0.8568, 0.8134], ["O", 0.1721, 0.6963, 0.7068], ["Tb", 0.6226, 0.6485, 0.802], ["O", 0.9597, 0.9842, 0.7638], ["O", 0.7521, 0.6329, 0.7037], ["O", 0.4353, 0.2565, 0.9048], ["O", 0.6383, 0.6551, 0.8533], ["O", 0.118, 0.5825, 0.7719], ["Lu", 0.2967, 0.7202, 0.7979], ["Tb", 0.3529, 0.0334, 0.9316], ["Lu", 0.3411, 0.0582, 0.8028], ["O", 0.5048, 0.492, 0.9615], ["O", 0.9446, 0.695, 0.7511], ["O", 0.8547, 0.1593, 0.6505], ["Lu", 0.3265, 0.3383, 0.9347]]}, "structure_after_r2scan": {"lattice_angstrom": [[9.567, 5.524, 0.0], [-9.567, 5.524, 0.0], [0.0, 0.0, 46.034]], "sites_fractional": [["Ga", 0.0022, 0.5051, 0.6099], ["Ga", 0.1693, 0.8319, 0.6102], ["Ga", 0.0037, 0.9972, 0.6096], ["Ga", 0.167, 0.3306, 0.6006], ["Ga", 0.332, 0.6608, 0.6107], ["Ga", 0.342, 0.1667, 0.6099], ["Ga", 0.4989, 0.494, 0.6105], ["Ga", 0.6697, 0.833, 0.6086], ["Ga", 0.5022, 0.9983, 0.611], ["Ga", 0.6726, 0.3338, 0.6106], ["Ga", 0.8345, 0.665, 0.6075], ["Ga", 0.8351, 0.1609, 0.61], ["N", 0.1701, 0.6667, 0.5954], ["N", 0.3362, 0.9978, 0.5957], ["N", 0.1727, 0.1658, 0.595], ["N", 0.3355, 0.4977, 0.5949], ["N", 0.4992, 0.8295, 0.5962], ["N", 0.5058, 0.3337, 0.5957], ["N", 0.6636, 0.6625, 0.5953], ["N", 0.8389, 0.9992, 0.595], ["N", 0.67, 0.1641, 0.5962], ["N", 0.8345, 0.4984, 0.5945], ["N", 0.0039, 0.8327, 0.5952], ["N", 0.9996, 0.3329, 0.5959], ["Ga", 0.1672, 0.6673, 0.5535], ["Ga", 0.3339, 0.9991, 0.5537], ["Ga", 0.1677, 0.1642, 0.5523], ["Ga", 0.3363, 0.5025, 0.5523], ["Ga", 0.4997, 0.8334, 0.5539], ["Ga", 0.5014, 0.3338, 0.5536], ["Ga", 0.6661, 0.6661, 0.5533], ["Ga", 0.834, 0.9999, 0.5531], ["Ga", 0.6663, 0.1661, 0.5539], ["Ga", 0.8328, 0.4993, 0.553], ["Ga", 0.001, 0.8331, 0.5532], ["Ga", 0.9973, 0.3335, 0.5526], ["N", 0.0, 0.5, 0.5392], ["N", 0.1667, 0.8333, 0.5392], ["N", 0.0, 0.0, 0.5392], ["N", 0.1667, 0.3333, 0.5392], ["N", 0.3333, 0.6667, 0.5392], ["N", 0.3333, 0.1667, 0.5392], ["N", 0.5, 0.5, 0.5392], ["N", 0.6667, 0.8333, 0.5392], ["N", 0.5, 0.0, 0.5392], ["N", 0.6667, 0.3333, 0.5392], ["N", 0.8333, 0.6667, 0.5392], ["N", 0.8333, 0.1667, 0.5392], ["Ga", 0.0, 0.5, 0.4967], ["Ga", 0.1667, 0.8333, 0.4967], ["Ga", 0.0, 0.0, 0.4967], ["Ga", 0.1667, 0.3333, 0.4967], ["Ga", 0.3333, 0.6667, 0.4967], ["Ga", 0.3333, 0.1667, 0.4967], ["Ga", 0.5, 0.5, 0.4967], ["Ga", 0.6667, 0.8333, 0.4967], ["Ga", 0.5, 0.0, 0.4967], ["Ga", 0.6667, 0.3333, 0.4967], ["Ga", 0.8333, 0.6667, 0.4967], ["Ga", 0.8333, 0.1667, 0.4967], ["N", 0.1667, 0.6667, 0.4828], ["N", 0.3333, 1.0, 0.4828], ["N", 0.1667, 0.1667, 0.4828], ["N", 0.3333, 0.5, 0.4828], ["N", 0.5, 0.8333, 0.4828], ["N", 0.5, 0.3333, 0.4828], ["N", 0.6667, 0.6667, 0.4828], ["N", 0.8333, 1.0, 0.4828], ["N", 0.6667, 0.1667, 0.4828], ["N", 0.8333, 0.5, 0.4828], ["N", 0.0, 0.8333, 0.4828], ["N", 1.0, 0.3333, 0.4828], ["Ga", 0.1667, 0.6667, 0.4402], ["Ga", 0.3333, 1.0, 0.4402], ["Ga", 0.1667, 0.1667, 0.4402], ["Ga", 0.3333, 0.5, 0.4402], ["Ga", 0.5, 0.8333, 0.4402], ["Ga", 0.5, 0.3333, 0.4402], ["Ga", 0.6667, 0.6667, 0.4402], ["Ga", 0.8333, 1.0, 0.4402], ["Ga", 0.6667, 0.1667, 0.4402], ["Ga", 0.8333, 0.5, 0.4402], ["Ga", 0.0, 0.8333, 0.4402], ["Ga", 1.0, 0.3333, 0.4402], ["N", 0.0, 0.5, 0.4263], ["N", 0.1667, 0.8333, 0.4263], ["N", 0.0, 0.0, 0.4263], ["N", 0.1667, 0.3333, 0.4263], ["N", 0.3333, 0.6667, 0.4263], ["N", 0.3333, 0.1667, 0.4263], ["N", 0.5, 0.5, 0.4263], ["N", 0.6667, 0.8333, 0.4263], ["N", 0.5, 0.0, 0.4263], ["N", 0.6667, 0.3333, 0.4263], ["N", 0.8333, 0.6667, 0.4263], ["N", 0.8333, 0.1667, 0.4263], ["Ga", 0.0, 0.5, 0.3838], ["Ga", 0.1667, 0.8333, 0.3838], ["Ga", 0.0, 0.0, 0.3838], ["Ga", 0.1667, 0.3333, 0.3838], ["Ga", 0.3333, 0.6667, 0.3838], ["Ga", 0.3333, 0.1667, 0.3838], ["Ga", 0.5, 0.5, 0.3838], ["Ga", 0.6667, 0.8333, 0.3838], ["Ga", 0.5, 0.0, 0.3838], ["Ga", 0.6667, 0.3333, 0.3838], ["Ga", 0.8333, 0.6667, 0.3838], ["Ga", 0.8333, 0.1667, 0.3838], ["N", 0.1667, 0.6667, 0.3699], ["N", 0.3333, 1.0, 0.3699], ["N", 0.1667, 0.1667, 0.3699], ["N", 0.3333, 0.5, 0.3699], ["N", 0.5, 0.8333, 0.3699], ["N", 0.5, 0.3333, 0.3699], ["N", 0.6667, 0.6667, 0.3699], ["N", 0.8333, 1.0, 0.3699], ["N", 0.6667, 0.1667, 0.3699], ["N", 0.8333, 0.5, 0.3699], ["N", 0.0, 0.8333, 0.3699], ["N", 1.0, 0.3333, 0.3699], ["H", 0.3333, 1.0, 0.3478], ["H", 0.1667, 0.1667, 0.3478], ["H", 0.3333, 0.5, 0.3478], ["H", 0.5, 0.8333, 0.3478], ["H", 0.6667, 0.6667, 0.3478], ["H", 0.6667, 0.1667, 0.3478], ["H", 0.8333, 0.5, 0.3478], ["H", 0.0, 0.8333, 0.3478], ["H", 1.0, 0.3333, 0.3478], ["Ga", 0.9974, 0.5031, 0.9974], ["Ga", 0.1674, 0.8329, 0.996], ["Ga", 1.0, 0.0023, 0.0069], ["Ga", 0.1643, 0.3388, 0.0003], ["Ga", 0.337, 0.6677, 0.9991], ["Ga", 0.3293, 0.1667, 0.0002], ["Ga", 0.4986, 0.5013, 0.9996], ["Ga", 0.6655, 0.8395, 0.0005], ["Ga", 0.4976, 0.0013, 0.9997], ["Ga", 0.6662, 0.3352, 0.0068], ["Ga", 0.8304, 0.672, 0.9985], ["Ga", 0.836, 0.1715, 0.9988], ["N", 0.1658, 0.6678, 0.0122], ["N", 0.3291, 0.9992, 0.0133], ["N", 0.1651, 0.171, 0.0149], ["N", 0.3334, 0.4999, 0.0146], ["N", 0.5, 0.8381, 0.0148], ["N", 0.4978, 0.3329, 0.0145], ["N", 0.665, 0.6703, 0.0138], ["N", 0.8347, 0.0056, 0.0147], ["N", 0.6675, 0.1682, 0.0141], ["N", 0.8325, 0.5055, 0.0135], ["N", 0.0022, 0.8349, 0.0132], ["N", 0.9974, 0.3387, 0.0138], ["Ga", 0.1671, 0.667, 0.055], ["Ga", 0.3322, 0.9988, 0.0556], ["Ga", 0.1678, 0.169, 0.0572], ["Ga", 0.3335, 0.5006, 0.0562], ["Ga", 0.4994, 0.8334, 0.0563], ["Ga", 0.4983, 0.3336, 0.057], ["Ga", 0.6662, 0.667, 0.0559], ["Ga", 0.832, 0.0006, 0.0571], ["Ga", 0.6666, 0.1649, 0.0568], ["Ga", 0.8355, 0.5024, 0.0565], ["Ga", 0.0011, 0.832, 0.0563], ["Ga", 0.9997, 0.3345, 0.0558], ["N", 0.0, 0.5, 0.0703], ["N", 0.1667, 0.8333, 0.0703], ["N", 0.0, 0.0, 0.0703], ["N", 0.1667, 0.3333, 0.0703], ["N", 0.3333, 0.6667, 0.0703], ["N", 0.3333, 0.1667, 0.0703], ["N", 0.5, 0.5, 0.0703], ["N", 0.6667, 0.8333, 0.0703], ["N", 0.5, 0.0, 0.0703], ["N", 0.6667, 0.3333, 0.0703], ["N", 0.8333, 0.6667, 0.0703], ["N", 0.8333, 0.1667, 0.0703], ["Ga", 0.0, 0.5, 0.1128], ["Ga", 0.1667, 0.8333, 0.1128], ["Ga", 0.0, 0.0, 0.1128], ["Ga", 0.1667, 0.3333, 0.1128], ["Ga", 0.3333, 0.6667, 0.1128], ["Ga", 0.3333, 0.1667, 0.1128], ["Ga", 0.5, 0.5, 0.1128], ["Ga", 0.6667, 0.8333, 0.1128], ["Ga", 0.5, 0.0, 0.1128], ["Ga", 0.6667, 0.3333, 0.1128], ["Ga", 0.8333, 0.6667, 0.1128], ["Ga", 0.8333, 0.1667, 0.1128], ["N", 0.1667, 0.6667, 0.1267], ["N", 0.3333, 1.0, 0.1267], ["N", 0.1667, 0.1667, 0.1267], ["N", 0.3333, 0.5, 0.1267], ["N", 0.5, 0.8333, 0.1267], ["N", 0.5, 0.3333, 0.1267], ["N", 0.6667, 0.6667, 0.1267], ["N", 0.8333, 1.0, 0.1267], ["N", 0.6667, 0.1667, 0.1267], ["N", 0.8333, 0.5, 0.1267], ["N", 0.0, 0.8333, 0.1267], ["N", 1.0, 0.3333, 0.1267], ["Ga", 0.1667, 0.6667, 0.1693], ["Ga", 0.3333, 1.0, 0.1693], ["Ga", 0.1667, 0.1667, 0.1693], ["Ga", 0.3333, 0.5, 0.1693], ["Ga", 0.5, 0.8333, 0.1693], ["Ga", 0.5, 0.3333, 0.1693], ["Ga", 0.6667, 0.6667, 0.1693], ["Ga", 0.8333, 1.0, 0.1693], ["Ga", 0.6667, 0.1667, 0.1693], ["Ga", 0.8333, 0.5, 0.1693], ["Ga", 0.0, 0.8333, 0.1693], ["Ga", 1.0, 0.3333, 0.1693], ["N", 0.0, 0.5, 0.1832], ["N", 0.1667, 0.8333, 0.1832], ["N", 0.0, 0.0, 0.1832], ["N", 0.1667, 0.3333, 0.1832], ["N", 0.3333, 0.6667, 0.1832], ["N", 0.3333, 0.1667, 0.1832], ["N", 0.5, 0.5, 0.1832], ["N", 0.6667, 0.8333, 0.1832], ["N", 0.5, 0.0, 0.1832], ["N", 0.6667, 0.3333, 0.1832], ["N", 0.8333, 0.6667, 0.1832], ["N", 0.8333, 0.1667, 0.1832], ["Ga", 0.0, 0.5, 0.2257], ["Ga", 0.1667, 0.8333, 0.2257], ["Ga", 0.0, 0.0, 0.2257], ["Ga", 0.1667, 0.3333, 0.2257], ["Ga", 0.3333, 0.6667, 0.2257], ["Ga", 0.3333, 0.1667, 0.2257], ["Ga", 0.5, 0.5, 0.2257], ["Ga", 0.6667, 0.8333, 0.2257], ["Ga", 0.5, 0.0, 0.2257], ["Ga", 0.6667, 0.3333, 0.2257], ["Ga", 0.8333, 0.6667, 0.2257], ["Ga", 0.8333, 0.1667, 0.2257], ["N", 0.1667, 0.6667, 0.2396], ["N", 0.3333, 1.0, 0.2396], ["N", 0.1667, 0.1667, 0.2396], ["N", 0.3333, 0.5, 0.2396], ["N", 0.5, 0.8333, 0.2396], ["N", 0.5, 0.3333, 0.2396], ["N", 0.6667, 0.6667, 0.2396], ["N", 0.8333, 1.0, 0.2396], ["N", 0.6667, 0.1667, 0.2396], ["N", 0.8333, 0.5, 0.2396], ["N", 0.0, 0.8333, 0.2396], ["N", 1.0, 0.3333, 0.2396], ["H", 0.3333, 1.0, 0.2617], ["H", 0.1667, 0.1667, 0.2617], ["H", 0.3333, 0.5, 0.2617], ["H", 0.5, 0.8333, 0.2617], ["H", 0.6667, 0.6667, 0.2617], ["H", 0.6667, 0.1667, 0.2617], ["H", 0.8333, 0.5, 0.2617], ["H", 0.0, 0.8333, 0.2617], ["H", 1.0, 0.3333, 0.2617], ["O", 0.31, 0.6263, 0.6499], ["O", 0.8707, 0.7607, 0.819], ["O", 0.9497, 0.9802, 0.8637], ["O", 0.8268, 0.6688, 0.6466], ["O", 0.0499, 0.8699, 0.705], ["Lu", 0.5066, 0.072, 0.742], ["O", 0.6441, 0.9913, 0.7557], ["Tb", 0.2918, 0.4517, 0.6794], ["O", 0.971, 0.5004, 0.9578], ["O", 0.6843, 0.0654, 0.8525], ["O", 0.1746, 0.8314, 0.6506], ["O", 0.366, 0.1673, 0.6487], ["O", 0.3983, 0.5887, 0.8014], ["Tb", 0.545, 0.4582, 0.8808], ["O", 0.0599, 0.3454, 0.6906], ["O", 0.1576, 0.3172, 0.7708], ["Tb", 0.9437, 0.9871, 0.8087], ["Tb", 0.8638, 0.1238, 0.7487], ["Tb", 0.9755, 0.6671, 0.9291], ["O", 0.2168, 0.212, 0.6968], ["O", 0.6874, 0.8415, 0.6479], ["O", 0.6798, 0.1603, 0.7014], ["O", 0.4745, 0.9755, 0.9046], ["Tb", 0.8597, 0.8251, 0.7326], ["O", 0.0531, 0.3359, 0.8452], ["Tb", 0.7453, 0.4732, 0.7374], ["O", 0.9828, 0.6737, 0.8743], ["Tb", 0.2204, 0.1342, 0.8698], ["Lu", 0.8468, 0.756, 0.8653], ["O", 0.7161, 0.5125, 0.7846], ["Lu", 0.4791, 0.7334, 0.7397], ["O", 0.3452, 0.3722, 0.8545], ["O", 0.508, 0.992, 0.6511], ["O", 0.8432, 0.0006, 0.706], ["O", 0.2924, 0.0583, 0.7551], ["O", 0.833, 0.6891, 0.9593], ["Tb", 0.3134, 0.2607, 0.7427], ["Lu", 0.6608, 0.6601, 0.6685], ["O", 0.3716, 0.8377, 0.7585], ["O", 0.3261, 0.5219, 0.7227], ["O", 0.3635, 0.9932, 0.7012], ["Tb", 0.9739, 0.6667, 0.6793], ["O", 0.1227, 0.2651, 0.9006], ["Lu", 0.0891, 0.4852, 0.7296], ["Tb", 0.9062, 0.1503, 0.8684], ["O", 0.4353, 0.8755, 0.8265], ["O", 0.5021, 0.0171, 0.9604], ["O", 0.8497, 0.4157, 0.8174], ["O", 0.547, 0.1437, 0.7879], ["Tb", 0.0055, 0.3742, 0.797], ["O", 0.1721, 0.1247, 0.821], ["O", 0.8672, 0.1409, 0.7999], ["Lu", 0.3343, 0.8021, 0.6755], ["Tb", 0.5613, 0.8136, 0.8569], ["Lu", 0.2839, 0.3559, 0.8088], ["O", 0.4086, 0.1215, 0.846], ["O", 0.6883, 0.8668, 0.9616], ["Tb", 0.2214, 0.8067, 0.8561], ["O", 0.4221, 0.3119, 0.7893], ["O", 0.6479, 0.7152, 0.7538], ["O", 0.8995, 0.3357, 0.7537], ["Lu", 0.6424, 0.6807, 0.9371], ["O", 0.1532, 0.3382, 0.961], ["O", 0.3707, 0.6726, 0.9613], ["O", 0.6868, 0.3257, 0.6501], ["O", 0.9032, 0.4801, 0.7073], ["O", 0.8236, 0.245, 0.8997], ["O", 0.5279, 0.291, 0.7236], ["O", 0.1037, 0.528, 0.9033], ["O", 0.1766, 0.8456, 0.8078], ["Lu", 0.6709, 0.9835, 0.6776], ["O", 0.0459, 0.0246, 0.648], ["Lu", 0.9989, 0.3441, 0.9327], ["Tb", 0.3707, 0.7242, 0.9179], ["O", 0.6754, 0.3692, 0.8629], ["Lu", 0.2301, 0.4646, 0.8743], ["Lu", 0.6385, 0.018, 0.8035], ["O", 0.481, 0.4905, 0.6508], ["Tb", 0.1719, 0.8281, 0.7412], ["O", 0.7467, 0.6284, 0.9045], ["Lu", 0.662, 0.0146, 0.9349], ["Lu", 0.5712, 0.1463, 0.8743], ["Tb", 0.9262, 0.4604, 0.8632], ["Lu", 0.5247, 0.1969, 0.6794], ["O", 0.411, 0.5323, 0.9082], ["O", 0.1948, 0.938, 0.8918], ["O", 0.1601, 0.8292, 0.9555], ["Tb", 0.6215, 0.3344, 0.813], ["O", 0.6076, 0.8264, 0.9067], ["O", 0.3393, 0.6934, 0.8705], ["O", 0.5125, 0.7979, 0.6969], ["O", 0.1153, 0.5986, 0.8312], ["O", 0.9897, 0.512, 0.6486], ["Tb", 0.9587, 0.6436, 0.7987], ["Lu", 0.0053, 0.1356, 0.6794], ["Lu", 0.2019, 0.016, 0.6759], ["O", 0.8343, 0.1754, 0.9594], ["O", 0.3058, 0.1679, 0.9615], ["Lu", 0.8618, 0.3339, 0.6741], ["O", 0.6942, 0.8656, 0.8152], ["O", 0.1741, 0.6865, 0.7065], ["Tb", 0.6335, 0.6555, 0.7998], ["O", 0.9607, 0.9969, 0.7626], ["O", 0.7567, 0.626, 0.7043], ["O", 0.3995, 0.2377, 0.9045], ["O", 0.6237, 0.6422, 0.8517], ["O", 0.1139, 0.5919, 0.7706], ["Lu", 0.2931, 0.709, 0.7986], ["Tb", 0.33, 0.0259, 0.9311], ["Lu", 0.318, 0.0648, 0.8022], ["O", 0.506, 0.4873, 0.9604], ["O", 0.9451, 0.7003, 0.7534], ["O", 0.8537, 0.1544, 0.6503], ["Lu", 0.3166, 0.34, 0.9358]]}, "definitions": "The barrier for holes is the channel's valence edge less the insulator's, and that for electrons is the insulator's conduction edge less the channel's. By our own rule, the glass's valence edge passes over one filled level for every 20 anions, which in oxides usually puts it 0.2 to 0.7 eV under the highest, and with nitrogen can put it further. Its conduction edge passes over up to as many empty levels that are spread over fewer than ten atoms.", "run_times": ["r²SCAN and HSE06 on the channel's crystal in our DFT code (4 atoms): 11 s on 16 vCPUs (Intel Xeon).", "melt, quench and vibrations of the glass with PET-MAD, 6 runs (100 atoms): 1,041 to 2,554 s each on 4 vCPUs (AMD EPYC).", "r²SCAN relaxation of the glass in our DFT code, 6 runs (100 atoms): 253 to 709 s each on 16 vCPUs (Intel Xeon).", "levels of the glass in our DFT code, once with HSE06 and twice with dielectric-dependent PBE0, 6 runs (100 atoms): 587 to 785 s each on 16 vCPUs (Intel Xeon).", "melt and quench of the insulator on the channel with PET-MAD, 10 runs (282 atoms): 692 to 1,531 s each on 16 vCPUs (AMD EPYC, Intel Xeon).", "r²SCAN relaxation of the stack in our DFT code, 10 runs (372 atoms): 395 to 1,055 s each on 16 vCPUs (Intel Xeon)."]}